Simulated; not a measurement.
{"formula": "Nb3MoMn8", "space_group": "P1", "property": "orbital make-up of the electronic states", "method": {"name": "r²SCAN, with Löwdin's projections of the states", "program": "our DFT code", "known_error": "In our tests on 61 crystals, our DFT code and VASP agreed within 0.05 eV on a centre and 1 point on a share nine times in ten, but another choice of orbitals often changes a share by 10 to 60% of itself, and typically moves a centre by 0.1 eV, or by 0.3 for an early metal's d and 0.7 for a metal's p."}, "notes": ["Our DFT code projects the states on free atoms' orbitals, made orthogonal by Löwdin's method, and our own script averages over energy, so counts and shares are approximate.", "A shell's centre is the mean energy of the middle 80% of its filled states, over all its element's atoms, and its marks are the means around their 10% and 90% points. Its count includes its share of the bonds, so a formally empty shell has one too.", "Energies are from the Fermi level, and states are counted down to −12 eV, or −17 for Nb 4d and Mo 4d. A shell may have gaps between its marks, so its centre is a mean and needn't be a level. Weight in a distant band can pull a mark far out, and the centre too.", "Densities of states are of both spins, and are converged to about 5%, except beside narrow peaks and in dips. Those at the Fermi level are averaged over about 0.1 eV, so beside a steep edge they take in its tail.", "The rest of the states lies in shells that aren't named, such as most elements' outer s, or in no orbital, as between the atoms. Most metals' empty p shells aren't projected on, so their neighbours' counts and shares take in part of that weight.", "The remaining notes are on the crystal's structure and ground state.", "A non-collinear magnetic order, of which none was calculated, may be lower.", "r²SCAN can give a metal moments that are too large, or that the real one lacks, and can choose the wrong order."], "structure": {"cell": {"a": 4.949, "b": 4.974, "c": 8.045, "alpha": 90.74, "beta": 90.03, "gamma": 119.49}, "sites": [["Nb", "1a", 0, 0, 0], ["Nb", "1a", 0.0174, 0.0271, 0.3755], ["Nb", "1a", 0.6597, 0.3172, 0.8614], ["Mo", "1a", 0.6691, 0.3275, 0.5036], ["Mn", "1a", 0.0053, 0.5055, 0.1872], ["Mn", "1a", 0.1731, 0.8346, 0.68], ["Mn", "1a", 0.1818, 0.3468, 0.6904], ["Mn", "1a", 0.3476, 0.6736, 0.945], ["Mn", "1a", 0.3542, 0.679, 0.431], ["Mn", "1a", 0.515, 0.0159, 0.1882], ["Mn", "1a", 0.5267, 0.4953, 0.1897], ["Mn", "1a", 0.7017, 0.8469, 0.6845]], "relaxed_in": "r²SCAN", "starting_structure": "a calculated one from the Alexandria database"}, "values": {"filled_shells": {"Nb 4d": {"electrons_per_atom": 4.4, "centre_eV": -1.99, "lower_mark_eV": -4.3, "upper_mark_eV": -0.4}, "Mo 4d": {"electrons_per_atom": 5.4, "centre_eV": -1.94, "lower_mark_eV": -4.2, "upper_mark_eV": -0.4}, "Mn 3d": {"electrons_per_atom": 5.7, "centre_eV": -2.79, "lower_mark_eV": -4.3, "upper_mark_eV": -0.8}}, "states_at_the_fermi_level_per_eV_per_atom": 0.77, "mean_states_per_eV_per_atom_in_ranges_from_the_fermi_level": {"−1.5 to 0 eV": 1.08, "−0.3 to 0 eV": 0.92, "0 to 0.3 eV": 0.69, "0 to 1.5 eV": 1.03}, "shares_at_the_fermi_level_percent": {"Mn 3d": 48, "Nb 4d": 29, "Mo 4d": 10, "the rest": 14}, "states_at_the_fermi_level_per_eV_per_atom_of_its_element": {"Nb 4d": 0.89, "Mo 4d": 0.89, "Mn 3d": 0.56}}, "ground_state": {"method": "r²SCAN", "program": "our DFT code", "energy_above_hull_meV_per_atom": 47, "magnetic_order": "antiferromagnetic"}, "notes_on_the_results": {"notes": ["Within 1.5 eV of the Fermi level the density of states, per eV and atom and averaged over about 0.1 eV, is highest (1.23) at the lower end of that range. Within 1.5 eV of the Fermi level it is lowest (0.70) at +0.20 eV.", "The remaining notes are on the crystal's structure and ground state.", "The crystal's relaxation began in space group P3m1 with 12 atoms in the primitive cell, and didn't keep that symmetry."]}, "run_times": {"this_property": ["Our DFT code, r²SCAN single point with density of states (24 atoms, 200 k-points, 1,008-point k-mesh for the density of states, spin-polarised): 20 min on 16 vCPUs (AMD EPYC)."]}}